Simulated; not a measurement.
{"material": "amorphous La₂Hf₂O₇", "defect": "holes trapped by the film itself, singly and as a closed-shell pair", "method": "These results are calculated by density functional theory, in the hybrid HSE06 unless a key names another functional. The film is modelled by 6 periodic cells, with no surface, which were chosen from 8 for a low energy and a wide gap. First the learned potential PET-MAD-S 1.6 quenched them from the melt at about 80 K/ps, with springs to keep hot anions from pairing. r²SCAN then aged each by keeping whichever of over 100 local disturbances lowered it, and r²SCAN+rVV10 relaxed it to zero stress. Plain r²SCAN then relaxed its atoms once more. Each site is one cell, with the deepest trap that was found in it at each charge. A pair can lie elsewhere than a single carrier, or switch several bonds, so U needn't be one trap's. Our plane-wave PAW DFT code relaxed each charge at fixed volume and spin, first in r²SCAN (500 eV) from distorted starts and from the neighbouring charges' structures, and then in HSE06 (450 eV) from the best of those, at Γ. Spin–orbit coupling and zero-point motion are left out. Charged cells have Kumagai and Oba's correction, and vertical levels that of Gake et al., both in our own code, with the film's dielectric constants from perturbation theory in r²SCAN, at Γ in one to three of its cells.", "known_error": "In our tests, mostly on vacancies, H and main-group guests in oxides and nitrides, a site's thermodynamic level in HSE06 moved by 0.05 eV in VASP at the same structures (root mean square), by 0.2 in a cell four times as large, and by 0.2 with 60% more starts, which moved a mean of six sites by 0.1. Most hardly moved, and a few by 1 eV or more. Those starts moved HSE06's vertical levels by 0.4 eV, and formation energies in both HSE06 and r²SCAN by 0.2, apart from two sites in Si₃N₄. Where we compared them, HSE06's gaps of such cells lay from about 1.5 eV under measured ones (SiO₂ and AlN) to about 1 over (Nb₂O₅), so whether a level near an edge is in a real film's gap isn't settled.", "check_against_measurements": "In HSE06, eleven vertical levels in amorphous oxides were 0.9 eV from measured absorption, photoemission and detrapping energies (root mean square), which misses our bar of 0.6, though an absorption also has the attraction that these leave out. The error in a change was 1.2 eV, against 2.1 for predicting none. HSE06's thermodynamic levels in two silicate glasses failed against redox potentials in melts: under 80% of pairs were in order, and changes were worse than predicting none. A melt compensates each charge and these cells don't, and the errors follow the defect's charge, by about 1 eV for each unit.", "definitions": "A level is the Fermi level at which two relaxed charges are equal in energy, whatever barrier lies between them. A vertical level keeps the atoms of its first charge, and has no attraction between electron and hole. Each method's edges are its own highest filled and lowest empty levels of the same cell with nothing added. They can be tail states, and they and the film's own traps can lie on the miscoordinated atoms that a fast quench leaves. U is the level at which a charge gains an electron less that at which it loses one. A carrier counts as spread if under about half of it lies in a sphere of 15 atoms' volume. So small a cell can't hold a shallow, hydrogen-like state. A state with no unpaired electron is spin-restricted. Each method has its own state of each charge, which is the lowest that it found, except that one with a spread carrier has to be 0.7 eV lower to count. Charges that weren't tried can be lower, as the film itself can trap further carriers. A bond is any contact within 0.45 Å of the covalent radii's sum that no third atom bridges at over 80°. An atom's spin or share is that in its Voronoi cell.", "charges_tried": ["+2", "+1", "0"], "site": "5 of 6", "the_host_cells_atoms_by_number_of_bonds_in_r2scan": {"Hf": {"5": 2, "6": 14, "7": 4}, "La": {"5": 2, "6": 7, "7": 5, "8": 5, "9": 1}, "O": {"3": 24, "4": 44, "5": 2}}, "structure_before_relaxing_made_from_the_r2scan_host": {"lattice_angstrom": [[11.899, -0.365, -0.231], [-0.368, 11.691, 0.046], [-0.236, 0.042, 11.936]], "positions_angstrom": {"Hf1": [4.36, 4.83, 10.42], "Hf2": [-0.36, 4.42, 7.81], "Hf3": [10.73, 1.44, 4.86], "Hf4": [8.72, 1.17, 11.61], "Hf5": [6.65, 6.74, 0.29], "Hf6": [11.74, 10.72, 6.38], "Hf7": [5.4, 2.03, 7.09], "Hf8": [2.79, 7.73, 11.57], "Hf9": [5.61, 8.45, 5.95], "Hf10": [6.0, 10.25, 0.56], "Hf11": [6.5, 5.55, 7.18], "Hf12": [2.76, 11.02, 0.64], "Hf13": [8.7, 8.66, 7.18], "Hf14": [7.12, 3.21, 9.58], "Hf15": [0.74, 11.74, 2.92], "Hf16": [0.23, 8.79, 0.29], "Hf17": [10.09, 6.16, 1.78], "Hf18": [4.62, 1.49, 10.52], "Hf19": [5.5, 7.94, 9.35], "Hf20": [1.85, 5.92, 2.36], "La21": [-0.14, 8.06, 8.84], "La22": [0.71, 4.79, 11.11], "La23": [3.4, 2.8, 1.83], "La24": [7.31, 3.71, 1.19], "La25": [11.99, 7.3, 4.8], "La26": [2.93, 6.33, 7.58], "La27": [9.12, 5.72, 10.31], "La28": [10.98, 2.93, 1.85], "La29": [7.02, 1.03, 3.57], "La30": [3.44, -0.05, 5.24], "La31": [1.87, 1.81, 8.21], "La32": [3.19, 10.28, 8.99], "La33": [7.8, 8.74, 3.3], "La34": [9.36, 0.71, 7.9], "La35": [5.45, 5.25, 4.05], "La36": [9.36, 4.45, 4.96], "La37": [8.66, 9.44, 10.55], "La38": [0.07, 0.48, 10.92], "La39": [1.88, 3.38, 5.0], "La40": [3.7, 8.69, 3.12], "O41": [1.29, 7.78, 7.06], "O42": [9.64, 0.12, 10.1], "O43": [6.62, 1.69, 10.95], "O44": [0.68, 1.42, 6.04], "O45": [7.0, 8.5, 1.05], "O46": [8.78, 3.09, 10.68], "O47": [7.85, 4.75, 8.45], "O48": [10.32, 2.72, 6.73], "O49": [5.09, 5.92, 8.73], "O50": [0.65, 10.6, 4.66], "O51": [2.71, 0.61, 10.42], "O52": [10.71, 8.88, 6.57], "O53": [8.85, 2.06, 4.51], "O54": [3.42, 2.11, 6.47], "O55": [6.28, 10.62, 2.55], "O56": [11.52, 3.2, 4.21], "O57": [5.49, 9.63, 10.47], "O58": [7.5, 9.18, 5.56], "O59": [4.84, 6.54, 6.11], "O60": [4.14, 9.15, 0.79], "O61": [2.59, 5.08, 9.62], "O62": [9.22, 4.46, 2.61], "O63": [2.23, 7.07, 4.05], "O64": [4.69, 6.82, 11.15], "O65": [7.81, 10.96, 0.09], "O66": [1.83, 11.06, 7.26], "O67": [4.22, 9.64, 5.16], "O68": [-0.05, 6.1, 2.98], "O69": [11.06, 9.44, 10.42], "O70": [7.27, 1.94, 8.03], "O71": [8.5, 1.77, 1.54], "O72": [8.41, 5.88, 0.6], "O73": [2.38, 1.5, 3.67], "O74": [8.27, 10.13, 8.27], "O75": [9.85, 11.44, 5.93], "O76": [7.48, 5.72, 5.44], "O77": [6.91, 7.59, 7.59], "O78": [1.32, 3.99, 1.63], "O79": [6.42, 4.71, 10.98], "O80": [11.2, 5.35, 9.08], "O81": [2.66, 5.85, 12.44], "O82": [10.92, 1.37, 0.15], "O83": [5.02, 3.19, 9.2], "O84": [7.24, 7.44, 10.39], "O85": [5.66, 3.89, 6.37], "O86": [4.77, 9.0, 7.75], "O87": [11.01, 5.53, 6.2], "O88": [10.32, 7.76, 0.46], "O89": [5.79, 7.75, 3.93], "O90": [1.85, 9.72, 11.23], "O91": [11.32, 0.68, 3.07], "O92": [0.34, 10.52, 1.32], "O93": [1.78, 7.91, 1.48], "O94": [3.21, 4.65, 3.4], "O95": [5.77, 2.87, 2.82], "O96": [1.49, 4.3, 7.12], "O97": [9.46, 7.66, 8.78], "O98": [2.02, 0.97, 1.05], "O99": [0.25, 3.07, 9.37], "O100": [-0.05, 0.22, 8.43], "O101": [5.94, 5.64, 1.81], "O102": [0.79, 7.34, 10.96], "O103": [4.95, 0.15, 0.26], "O104": [3.96, 3.14, 11.55], "O105": [9.7, 7.32, 3.42], "O106": [10.92, 4.94, 0.22], "O107": [3.21, 7.97, 9.54], "O108": [2.75, 10.79, 2.68], "O109": [4.66, 0.71, 8.61], "O110": [5.71, 0.85, 5.55]}}, "gap_in_hse06_ev": 5.45, "gap_in_r2scan_ev": 4.37, "levels": [{"charges": "+2/+1", "above_valence_edge_in_hse06_ev": 1.69, "below_conduction_edge_in_hse06_ev": 3.76, "above_valence_edge_in_r2scan_ev": 0.7}, {"charges": "+1/0", "above_valence_edge_in_hse06_ev": 0.75, "below_conduction_edge_in_hse06_ev": 4.7, "above_valence_edge_in_r2scan_ev": 0.13}, {"charges": "+2/0", "above_valence_edge_in_hse06_ev": 1.22, "below_conduction_edge_in_hse06_ev": 4.23, "above_valence_edge_in_r2scan_ev": 0.41}], "vertical_levels": [{"from_charge": "+1", "to_charge": "0", "above_valence_edge_in_hse06_ev": 2.68, "below_conduction_edge_in_hse06_ev": 2.77}], "u_by_charge_in_hse06_ev": {"+1": -0.94}, "states_in_hse06": [{"charge": "+2", "unpaired_electrons": 0, "carriers": "bound", "lowest_of_the_charges_tried_at_fermi_levels": "below 1.22 eV", "correction_included_in_hse06_ev": 0.29, "new_bonds_between_anions": ["O63–O68 at 1.46 Å"], "trapped_pairs": [{"what": "two holes, in a new bond", "mainly_on": [{"atom": "O63", "bonds": "O at 1.46, La at 2.46, La at 2.54 Å"}, {"atom": "O68", "bonds": "O at 1.46, Hf at 2.17, La at 2.47, La at 2.75 Å"}]}], "other_minima": [{"uncorrected_energy_over_this_in_hse06_ev": 0.26, "unpaired_electrons": 0}], "unpaired_electrons_tried_in_either_method": [0], "starts": {"HSE06": 2, "r²SCAN": 30}, "largest_force_ev_per_angstrom": 0.014, "relaxed_positions_of_atoms_that_moved_over_0.15_angstrom": {"Hf12": [2.77, 10.92, 0.78], "Hf20": [1.82, 5.72, 2.09], "La22": [0.77, 4.77, 10.96], "La23": [3.46, 2.66, 1.82], "La25": [11.83, 7.44, 5.03], "La27": [8.96, 5.81, 9.97], "O51": [2.66, 0.74, 10.3], "O63": [2.05, 6.95, 4.13], "O68": [1.01, 5.92, 4.08], "O72": [8.61, 5.81, 0.35], "O78": [1.39, 3.82, 1.43], "O81": [2.72, 5.76, 12.24], "O87": [10.83, 5.61, 6.25], "O92": [0.47, 10.38, 1.44], "O93": [1.86, 7.78, 1.5], "O94": [3.27, 4.65, 3.19], "O101": [6.31, 5.71, 1.89], "O105": [9.82, 7.19, 3.47], "O106": [11.72, 5.44, 1.19]}}, {"charge": "+1", "unpaired_electrons": 1, "carriers": "bound", "correction_included_in_hse06_ev": 0.08, "atoms_with_most_spin": [{"atom": "O100", "spin": 0.66, "bonds": "Hf at 2.12, La at 2.57, La at 2.68 Å"}, {"atom": "O66", "spin": 0.34, "bonds": "Hf at 2.12, La at 2.40, La at 2.46, La at 2.67 Å"}], "other_minima": [{"uncorrected_energy_over_this_in_hse06_ev": 0.05, "unpaired_electrons": 1}, {"uncorrected_energy_over_this_in_hse06_ev": 0.23, "unpaired_electrons": 1}, {"uncorrected_energy_over_this_in_hse06_ev": 2.75, "unpaired_electrons": 1}], "unpaired_electrons_tried_in_either_method": [1], "starts": {"HSE06": 7, "r²SCAN": 12}, "largest_force_ev_per_angstrom": 0.022, "relaxed_positions_of_atoms_that_moved_over_0.15_angstrom": {"Hf6": [11.76, 10.61, 6.24], "La25": [11.94, 7.16, 4.8], "La34": [9.14, 0.73, 7.87], "O100": [0.46, -0.28, 8.48]}}, {"charge": "0", "unpaired_electrons": 0, "lowest_of_the_charges_tried_at_fermi_levels": "above 1.22 eV", "unpaired_electrons_tried_in_either_method": [0], "starts": {"HSE06": 2, "r²SCAN": 5}, "largest_force_ev_per_angstrom": 0.004}]}